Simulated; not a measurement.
{"formula": "BiSn3Se6", "space_group": "P2_1/m", "property": "orbital make-up of the electronic states", "method": {"name": "r²SCAN+rVV10, with Löwdin's projections of the states", "program": "our DFT code", "known_error": "In our tests on 61 crystals, our DFT code and VASP agreed within 0.05 eV on a centre and 1 point on a share nine times in ten, but another choice of orbitals often changes a share by 10 to 60% of itself, and typically moves a centre by 0.1 eV, or by 0.3 for an early metal's d and 0.7 for a metal's p."}, "notes": ["Our DFT code projects the states on free atoms' orbitals, made orthogonal by Löwdin's method, and our own script averages over energy, so counts and shares are approximate.", "A shell's centre is the mean energy of the middle 80% of its filled states, over all its element's atoms, and its marks are the means around their 10% and 90% points. Its count includes its share of the bonds, so a formally empty shell has one too.", "Energies are from the Fermi level, and states are counted down to −17 eV. A shell may have gaps between its marks, so its centre is a mean and needn't be a level. Weight in a distant band can pull a mark far out, and the centre too.", "Densities of states are of both spins, and are converged to about 5%, except beside narrow peaks and in dips. Those at the Fermi level are averaged over about 0.1 eV, so beside a steep edge they take in its tail.", "The rest of the states lies in shells that aren't named, such as most elements' outer s, or in no orbital, as between the atoms.", "These states are calculated without spin–orbit coupling, which would split Bi 6p, Se 4p and Sn 5p."], "structure": {"cell": {"a": 10.384, "b": 3.969, "c": 13.64, "beta": 100.86}, "sites": [["Bi", "2e", 0.1706, 0.25, 0.4569], ["Sn", "2e", 0.3543, 0.25, 0.9277], ["Sn", "2e", 0.5832, 0.25, 0.6834], ["Sn", "2e", 0.9368, 0.25, 0.2083], ["Se", "2e", 0.0423, 0.25, 0.6337], ["Se", "2e", 0.0961, 0.25, 0.9338], ["Se", "2e", 0.2319, 0.25, 0.2569], ["Se", "2e", 0.6145, 0.25, 0.9292], ["Se", "2e", 0.6379, 0.25, 0.4868], ["Se", "2e", 0.6747, 0.25, 0.2128]], "relaxed_in": "r²SCAN+rVV10", "starting_structure": "a calculated one from the Alexandria database"}, "values": {"filled_shells": {"Bi 6s": {"electrons_per_atom": 2.0, "centre_eV": -10.85, "lower_mark_eV": -14.4, "upper_mark_eV": -4.0}, "Bi 6p": {"electrons_per_atom": 2.3, "centre_eV": null, "lower_mark_eV": null, "upper_mark_eV": -2.3}, "Sn 5s": {"electrons_per_atom": 1.6, "centre_eV": -6.86, "lower_mark_eV": -11.2, "upper_mark_eV": -1.5}, "Sn 5p": {"electrons_per_atom": 1.9, "centre_eV": null, "lower_mark_eV": null, "upper_mark_eV": -1.9}, "Se 4p": {"electrons_per_atom": 4.5, "centre_eV": -3.01, "lower_mark_eV": -6.1, "upper_mark_eV": -1.3}}, "states_at_the_fermi_level_per_eV_per_atom": 0.23, "mean_states_per_eV_per_atom_in_ranges_from_the_fermi_level": {"−1.5 to 0 eV": 0.31, "−0.3 to 0 eV": 0.2, "0 to 0.3 eV": 0.24, "0 to 1.5 eV": 0.24}, "shares_at_the_fermi_level_percent": {"Se 4p": 56, "Sn 5s": 27, "Sn 5p": 8, "Bi 6p": 3, "Bi 6s": 1, "the rest": 5}, "states_at_the_fermi_level_per_eV_per_atom_of_its_element": {"Bi 6s": 0.027, "Bi 6p": 0.071, "Sn 5s": 0.2, "Sn 5p": 0.063, "Se 4p": 0.21}}, "ground_state": {"method": "r²SCAN+rVV10", "program": "our DFT code", "energy_above_hull_meV_per_atom": 42, "magnetic_order": "none"}, "notes_on_the_results": {"notes": ["Part of Bi 6p lies far down, among the s bands, which pull its lower mark down to −11.8 eV, and can pull its centre too, which comes out at −4.62 eV, so neither is given as a value.", "Part of Sn 5p lies far down, among the s bands, which pull its lower mark down to −13.6 eV, and can pull its centre too, which comes out at −5.15 eV, so neither is given as a value.", "Within 1.5 eV of the Fermi level the density of states, per eV and atom and averaged over about 0.1 eV, is highest (0.90) at the lower end of that range. Within 1.5 eV of the Fermi level it is lowest (0.058) at −0.60 eV."]}, "run_times": {"this_property": ["Our DFT code, r²SCAN+rVV10 single point with density of states (20 atoms, 108 k-points, 595-point k-mesh for the density of states): 2.1 min on 16 vCPUs (AMD EPYC)."]}}